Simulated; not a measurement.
{"material": "amorphous SiO₂/largely crystalline HfO₂ with an oxide layer of 50% B and 50% Sr", "family": "dipole layers between amorphous silica and largely crystalline hafnia", "design": {"dopant": "B", "codopant": "Sr", "share": 50}, "added_cations_1e14_per_cm2": {"B": 3.63, "Sr": 3.63}, "method": "Learned potentials made this structure. NEP89 quenched the two films, and PET-MAD relaxed them, and then, with every mass set to 25 u, melted the middle of the stack at 5000 K, held it at 3200 K for 4.5 ps, cooled it to 1400 K in 9 ps and then to 100 K, and relaxed it. r²SCAN at 500 eV (PAW, Γ point, dipole correction) then relaxed it for up to 12 steps, towards 0.12 eV/Å. Atoms tagged 0 stayed where the potentials put them, and those tagged 2 moved as one body. The undoped stacks' and crystalline oxides' values were calculated beforehand in the DFT code, with the same PAW files. A threshold shift is the vacuum step of a blank, which is the same stack with a layer of HfO₂, less this stack's.", "check_against_measurements": "This method missed its check: for six elements, differences between mean shifts were 0.32 V off, where 0.25 was allowed and predicting no change gives 0.44. That supports a large change's direction, and not its size. The other quantities are unchecked. No measured shift was compared for B. Measured with Sr alone, in other stacks: the most negative of five caps of unknown dose (Kirsch et al., Applied Physics Letters, 2008), whose shifts were 0.25 to 0.6 V in size (Sivasubramani et al., VLSI Symposium 2007).", "limits": "There is no silicon channel, gate metal or fixed charge, and the layer was put at the interface by hand. The potentials have no explicit long-range electrostatics. PET-MAD's energies favour large dipoles more than r²SCAN's do, so it probably exaggerates differences between layers. The slab's free faces can set its gap. The melt's height is fixed by an assumed volume for each oxide, which the added thickness mostly repeats.", "note": "This is one small glass. Its step scatters from glass to glass by 0.6 to 1.2 V, depending on the layer, so only the mean of many is a prediction. A state's shares are as the DFT code divides it among the atoms, and another division would give other shares.", "zero_of_the_shifts": "The blank only adds HfO₂ to HfO₂, which should shift nothing, yet its vacuum step lies 0.26 ± 0.05 V from that of the stack with no layer, for an unknown cause. So the zero of these shifts is unsure by about that much, and those from the blank were mostly more negative than the measured ones.", "threshold_shift_of_all_cells_V": {"mean": -0.779, "standard_error": 0.09, "cells": 127, "mean_from_the_stack_with_no_layer": -0.516}, "r2SCAN": {"vacuum_step_hafnia_less_silica_eV": -0.983, "slab_gap_eV": 4.271, "highest_filled_state_shares": {"O": 0.94, "Si": 0.0, "Hf": 0.04, "Sr": 0.01, "B": 0.01}, "lowest_empty_state_shares": {"O": 0.4, "Si": 0.0, "Hf": 0.59, "Sr": 0.0, "B": 0.0}, "threshold_shift_V": -0.307, "largest_force_left_eV_per_angstrom": 0.184, "dopants": {"B": {"effective_coordination_number": 2.72, "oxygen_bond_angstrom": 1.346, "share_of_its_oxygens_on_Si": 0.09, "share_of_its_oxygens_on_Hf": 0.73}, "Sr": {"effective_coordination_number": 5.7, "oxygen_bond_angstrom": 2.593, "share_of_its_oxygens_on_Si": 0.13, "share_of_its_oxygens_on_Hf": 0.78}}, "Si_O_Si_bridges": 46, "oxygens_on_one_Si": 4, "O_O_bonds": 0}, "structure_from_the_learned_potentials": {"cell_angstrom": [10.5, 10.5, 29.0], "elements": "O O O Si O Si Si Si Si O O O Si O O Si O O Si O Si O O Si O Si O Si O Si O O O O O Si O O Si O Si O O O O O O Si O O O O O O O Si O Si Si Si Si O Si O O O O O Si O O O O Hf O Hf Hf O O O O O O O O O Hf Hf O O O Hf O Hf O O O O Hf O Hf O O O Hf O Hf Hf O O O O Hf Hf Hf O Hf Hf O Hf O O O Hf Hf Hf O O O Hf O Hf O O O O O O O O Hf O O O Sr O O Sr O Sr O Sr O O B O O O O B B B", "tags": "101001111001011111000011000010001111110101010010000100011110101101010100221221221222211121211122222122112111212212211112111122121221112121111222111111111111111111", "positions_angstrom": [[2.553, 4.97, 10.579], [8.64, 5.703, 7.631], [2.363, 9.859, 9.219], [5.654, 4.928, 6.821], [6.681, 10.021, 8.931], [5.985, 0.95, 9.201], [9.503, 2.351, 13.143], [3.865, 4.499, 11.451], [1.459, 4.742, 9.387], [6.353, 4.644, 8.268], [8.553, 8.902, 7.513], [9.515, 2.319, 14.723], [1.719, 0.686, 8.612], [8.306, 1.4, 12.483], [4.944, 5.668, 11.104], [10.357, 9.036, 10.874], [4.55, 0.662, 9.91], [0.694, 10.106, 11.734], [2.967, 1.622, 6.043], [2.766, 3.223, 5.732], [8.082, 9.222, 9.01], [2.188, 3.916, 8.101], [7.824, 7.77, 9.684], [1.296, 1.073, 11.502], [8.873, 7.211, 5.484], [7.969, 4.474, 8.478], [9.904, 9.843, 5.472], [2.728, 4.519, 6.686], [9.31, 3.835, 12.496], [0.227, 0.651, 6.013], [0.451, 7.987, 6.854], [4.494, 1.259, 5.55], [6.556, 3.34, 12.624], [9.434, 9.813, 9.745], [8.159, 4.214, 10.028], [2.535, 8.297, 9.525], [1.326, 1.555, 9.947], [9.174, 8.45, 11.839], [8.563, 2.838, 6.09], [2.863, 1.019, 12.037], [8.208, 5.837, 6.06], [6.875, 1.792, 10.284], [2.876, 1.287, 7.637], [4.199, 3.015, 10.868], [8.455, 3.114, 7.704], [5.592, 3.574, 5.956], [0.494, 1.979, 12.537], [9.53, 8.482, 6.3], [0.432, 0.506, 7.629], [6.58, 5.996, 6.013], [1.726, 0.815, 5.351], [1.061, 8.04, 10.303], [4.114, 5.325, 6.947], [0.811, 6.047, 8.64], [7.326, 1.817, 5.675], [8.013, 7.439, 11.259], [2.706, 3.377, 18.055], [4.246, 1.452, 11.278], [4.879, 7.24, 11.491], [1.43, 6.865, 7.388], [6.863, 1.917, 11.93], [1.761, 5.754, 6.237], [9.309, 4.601, 11.09], [0.173, 4.252, 10.264], [8.563, 4.352, 5.404], [3.888, 4.331, 13.074], [5.712, 1.647, 7.788], [3.888, 7.987, 10.394], [5.797, 2.002, 6.218], [8.814, 6.074, 11.509], [2.737, 7.598, 8.018], [9.898, 2.016, 5.709], [8.179, 3.072, 21.836], [9.653, 10.071, 23.22], [5.118, 2.148, 18.967], [9.655, 3.071, 23.22], [1.816, 8.321, 22.117], [9.629, 4.054, 18.855], [0.449, 4.819, 23.588], [2.929, 6.571, 21.833], [5.76, 7.093, 17.95], [5.65, 6.573, 21.639], [8.508, 1.322, 23.649], [3.256, 4.821, 23.647], [8.177, 6.574, 21.836], [7.503, 2.277, 17.49], [2.839, 9.815, 18.244], [7.735, 6.419, 18.91], [0.448, 8.322, 23.591], [0.776, 2.492, 17.143], [5.648, 10.072, 21.639], [0.975, 6.463, 19.192], [3.61, 0.797, 17.149], [4.682, 7.048, 19.687], [0.402, 3.07, 21.632], [5.697, 1.321, 23.596], [2.931, 3.072, 21.832], [8.508, 8.324, 23.649], [4.402, 3.07, 23.223], [4.493, 9.216, 19.34], [7.066, 1.323, 22.124], [3.255, 1.322, 23.646], [8.434, 9.717, 18.698], [9.518, 7.128, 19.023], [7.067, 4.822, 22.122], [4.776, 9.162, 14.538], [0.762, 2.921, 19.19], [10.214, 9.884, 19.537], [0.4, 10.07, 21.633], [1.71, 4.652, 20.043], [0.4, 6.572, 21.634], [8.509, 4.824, 23.648], [6.508, 9.999, 19.33], [7.064, 8.323, 22.126], [1.818, 4.82, 22.117], [7.413, 8.293, 15.798], [5.483, 3.774, 14.222], [5.48, 1.83, 17.05], [2.636, 3.093, 15.666], [4.4, 10.071, 23.223], [6.088, 10.304, 17.327], [0.796, 10.118, 17.916], [7.312, 4.778, 19.984], [3.804, 3.268, 19.795], [1.817, 1.322, 22.116], [9.653, 6.572, 23.22], [2.94, 6.968, 18.865], [5.697, 4.821, 23.593], [9.365, 6.872, 15.099], [4.4, 6.57, 23.223], [5.652, 3.071, 21.638], [5.362, 8.504, 16.436], [7.175, 1.229, 20.095], [3.394, 8.632, 16.818], [3.255, 8.321, 23.645], [6.834, 8.056, 20.017], [0.448, 1.322, 23.588], [9.782, 1.49, 19.423], [4.557, 5.031, 19.622], [2.136, 1.574, 19.996], [8.058, 2.914, 19.286], [2.928, 10.072, 21.833], [8.177, 10.072, 21.836], [5.696, 8.321, 23.598], [9.359, 0.797, 16.634], [6.468, 7.634, 11.781], [7.599, 5.273, 17.24], [3.331, 5.614, 16.797], [0.994, 5.775, 17.394], [3.25, 0.763, 14.676], [5.493, 4.102, 16.566], [9.802, 4.607, 16.042], [4.812, 6.906, 15.124], [1.307, 8.513, 19.937], [8.368, 7.541, 15.411], [4.135, 7.526, 12.896], [7.082, 4.752, 15.009], [5.464, 1.08, 12.301], [5.312, 1.977, 15.007], [4.577, 7.853, 14.15], [2.083, 2.911, 16.855], [6.719, 4.738, 16.33]]}, "structure_after_r2SCAN": {"cell_angstrom": [10.5, 10.5, 29.0], "elements": "O O O Si O Si Si Si Si O O O Si O O Si O O Si O Si O O Si O Si O Si O Si O O O O O Si O O Si O Si O O O O O O Si O O O O O O O Si O Si Si Si Si O Si O O O O O Si O O O O Hf O Hf Hf O O O O O O O O O Hf Hf O O O Hf O Hf O O O O Hf O Hf O O O Hf O Hf Hf O O O O Hf Hf Hf O Hf Hf O Hf O O O Hf Hf Hf O O O Hf O Hf O O O O O O O O Hf O O O Sr O O Sr O Sr O Sr O O B O O O O B B B", "tags": "101001111001011111000011000010001111110101010010000100011110101101010100221221221222211121211122222122112111212212211112111122121221112121111222111111111111111111", "positions_angstrom": [[2.578, 5.054, 10.495], [8.64, 5.703, 7.631], [2.361, 9.862, 9.213], [5.654, 4.928, 6.821], [6.681, 10.021, 8.931], [5.977, 0.952, 9.2], [9.501, 2.4, 13.105], [3.867, 4.562, 11.35], [1.463, 4.748, 9.361], [6.353, 4.644, 8.268], [8.553, 8.902, 7.513], [9.393, 2.41, 14.669], [1.719, 0.686, 8.612], [8.338, 1.473, 12.375], [4.984, 5.707, 11.049], [10.375, 9.049, 10.858], [4.552, 0.677, 9.934], [0.719, 10.125, 11.706], [2.967, 1.622, 6.043], [2.766, 3.223, 5.732], [8.082, 9.222, 9.01], [2.188, 3.916, 8.101], [7.847, 7.772, 9.688], [1.318, 1.095, 11.507], [8.873, 7.211, 5.484], [7.969, 4.474, 8.478], [9.904, 9.843, 5.472], [2.728, 4.519, 6.686], [9.375, 3.884, 12.469], [0.227, 0.651, 6.013], [0.451, 7.987, 6.854], [4.494, 1.259, 5.55], [6.569, 3.412, 12.57], [9.441, 9.817, 9.734], [8.184, 4.242, 10.026], [2.551, 8.303, 9.519], [1.325, 1.566, 9.945], [9.198, 8.481, 11.839], [8.563, 2.838, 6.09], [2.873, 1.089, 12.053], [8.208, 5.837, 6.06], [6.877, 1.842, 10.226], [2.876, 1.287, 7.637], [4.197, 3.052, 10.845], [8.455, 3.114, 7.704], [5.592, 3.574, 5.956], [0.526, 1.959, 12.609], [9.53, 8.482, 6.3], [0.432, 0.506, 7.629], [6.58, 5.996, 6.013], [1.726, 0.815, 5.351], [1.079, 8.043, 10.303], [4.114, 5.325, 6.947], [0.811, 6.047, 8.64], [7.326, 1.817, 5.675], [8.044, 7.464, 11.266], [2.123, 4.043, 18.026], [4.265, 1.489, 11.298], [4.916, 7.28, 11.452], [1.43, 6.865, 7.388], [6.882, 1.996, 11.866], [1.761, 5.754, 6.237], [9.345, 4.637, 11.066], [0.204, 4.244, 10.255], [8.563, 4.352, 5.404], [3.772, 4.462, 12.967], [5.712, 1.647, 7.788], [3.931, 8.015, 10.345], [5.797, 2.002, 6.218], [8.871, 6.109, 11.494], [2.737, 7.598, 8.018], [9.898, 2.016, 5.709], [7.511, 3.822, 21.741], [8.985, 10.821, 23.125], [4.884, 3.48, 18.736], [8.986, 3.821, 23.125], [1.147, 9.071, 22.022], [8.835, 4.74, 18.698], [-0.22, 5.569, 23.493], [2.26, 7.321, 21.738], [5.223, 7.751, 17.833], [4.981, 7.323, 21.544], [7.839, 2.072, 23.554], [2.588, 5.571, 23.552], [7.509, 7.324, 21.741], [6.97, 2.857, 17.273], [2.292, 10.22, 18.193], [7.175, 7.047, 18.728], [-0.22, 9.072, 23.496], [0.146, 3.214, 17.152], [4.98, 10.821, 21.544], [0.446, 7.217, 18.978], [3.175, 1.478, 17.464], [4.147, 7.789, 19.549], [-0.266, 3.82, 21.537], [5.029, 2.071, 23.5], [2.263, 3.821, 21.737], [7.84, 9.073, 23.554], [3.734, 3.82, 23.128], [3.989, 9.874, 19.3], [6.398, 2.072, 22.029], [2.587, 2.072, 23.551], [7.992, 10.362, 18.736], [8.989, 7.683, 18.763], [6.399, 5.572, 22.027], [4.651, 9.465, 14.255], [0.027, 3.714, 19.173], [9.761, 10.771, 19.462], [-0.269, 10.82, 21.538], [0.949, 5.467, 19.938], [-0.268, 7.322, 21.539], [7.841, 5.574, 23.553], [6.037, 10.616, 19.242], [6.396, 9.073, 22.031], [1.15, 5.57, 22.022], [7.119, 8.972, 15.892], [5.348, 3.921, 14.059], [4.898, 2.43, 16.991], [2.086, 3.507, 15.699], [3.731, 10.821, 23.128], [5.634, 10.922, 17.278], [0.323, 10.801, 17.778], [6.576, 5.554, 19.879], [3.251, 3.966, 19.69], [1.148, 2.072, 22.021], [8.985, 7.322, 23.125], [2.409, 7.96, 18.5], [5.029, 5.571, 23.498], [8.884, 7.398, 15.021], [3.732, 7.32, 23.128], [4.984, 3.82, 21.543], [4.953, 9.148, 16.249], [6.457, 1.92, 19.961], [3.015, 9.605, 16.449], [2.587, 9.071, 23.55], [6.274, 8.675, 19.902], [-0.22, 2.072, 23.493], [9.116, 2.226, 19.356], [3.665, 5.824, 19.564], [1.398, 2.318, 19.941], [7.19, 3.636, 19.076], [2.259, 10.822, 21.738], [7.508, 10.822, 21.741], [5.028, 9.071, 23.503], [8.724, 1.284, 16.609], [6.5, 7.654, 11.78], [6.952, 5.866, 17.079], [2.918, 6.096, 16.693], [0.541, 6.374, 17.259], [2.533, 1.264, 14.86], [5.014, 4.595, 16.18], [9.29, 5.124, 16.004], [4.463, 7.365, 15.195], [0.79, 9.275, 19.837], [7.996, 8.162, 15.431], [4.151, 7.553, 12.837], [6.856, 5.06, 14.862], [5.517, 1.153, 12.279], [4.801, 2.254, 14.958], [4.424, 8.127, 14.05], [1.476, 3.504, 16.877], [6.264, 5.234, 16.089]]}, "run_times": ["melt and quench of 2 cells with the learned potential PET-MAD, 64 runs (162 atoms): 2,868 to 6,389 s each on 4 vCPUs (AMD EPYC).", "r²SCAN relaxation, 128 runs (162 atoms): 114 to 1,656 s each on 16 vCPUs (AMD EPYC, Intel Xeon).", "HSE06 single point, 4 runs (162 atoms): 556 to 766 s each on 16 vCPUs (AMD EPYC, Intel Xeon)."]}